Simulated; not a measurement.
{"material": "amorphous Co₅₉B₂₉Ga₇C₅", "nominal_atomic_percent": {"B": 29.0, "C": 5.0, "Co": 59.0, "Ga": 7.0}, "how_its_cells_were_made": "The learned potential PET-OMat-S 1.0 cooled 4 melts of about 100 atoms (starting temperature 2500 to 2600 K) at 68 to 71 K/ps, with its pressure corrected to DFT's, to 45% of their starting temperature, and then to 300 K in a few ps. VASP, in r²SCAN at one k-point, with collinear spin from a ferromagnetic start, then relaxed each glass's atoms and volume at 0 K. So fast a quench leaves more disorder than a real glass has, and the composition may really crystallise or unmix.", "cell": "Number 2 of 4. One cell's values scatter about the glass's.", "atoms_in_the_cell": {"B": 29, "C": 5, "Co": 60, "Ga": 7}, "structure": {"method": "A learned potential's quench, relaxed in r²SCAN by VASP.", "cubic_cell_side_angstrom": 9.748, "positions_angstrom": {"B": [[4.2, 3.16, 7.64], [1.77, 0.4, 4.41], [5.09, 5.79, 9.46], [0.75, 9.27, 3.26], [9.55, 7.27, 5.62], [2.34, 6.55, 8.22], [9.09, 8.74, 9.3], [5.57, 8.27, 5.07], [0.36, 2.84, 8.94], [9.4, 4.79, 9.3], [5.24, 3.12, 1.58], [4.19, 7.12, 7.94], [1.24, 3.5, 5.02], [1.98, 9.48, 0.17], [4.61, 8.5, 9.13], [0.99, 8.2, 6.67], [1.75, 2.36, 2.1], [1.92, 5.08, 7.14], [2.44, 6.18, 4.22], [6.81, 3.45, 0.74], [9.2, 7.69, 1.23], [4.16, 1.97, 0.62], [8.44, 5.12, 7.82], [6.53, 0.99, 3.61], [6.63, 8.19, 6.64], [3.21, 3.16, 9.24], [7.52, 6.69, 7.27], [6.63, 6.42, 0.43], [4.13, 5.84, 4.72]], "C": [[9.46, 4.63, 2.51], [2.25, 5.25, 1.3], [4.27, 2.22, 4.35], [4.28, 9.24, 2.45], [2.26, 1.1, 7.25]], "Co": [[0.95, 5.5, 5.32], [8.06, 3.29, 8.89], [5.12, 7.6, 1.3], [9.32, 6.32, 3.52], [3.01, 4.3, 5.54], [6.9, 0.1, 5.57], [4.67, 3.98, 3.6], [0.17, 3.93, 7.15], [7.44, 8.8, 0.72], [9.24, 3.86, 4.18], [3.83, 5.12, 7.89], [6.88, 2.86, 2.69], [3.95, 1.27, 8.44], [5.68, 5.1, 1.6], [2.54, 2.39, 3.93], [3.73, 7.95, 3.82], [1.54, 4.45, 3.02], [6.24, 1.6, 0.39], [3.24, 6.51, 0.22], [1.0, 1.71, 5.82], [9.73, 3.09, 1.25], [5.41, 6.62, 6.3], [1.87, 1.75, 0.23], [1.36, 7.87, 4.51], [8.4, 6.68, 9.31], [4.78, 8.99, 6.88], [7.55, 7.55, 4.92], [2.5, 9.42, 6.08], [5.97, 2.28, 4.97], [4.81, 1.43, 2.57], [0.44, 5.84, 1.2], [8.85, 1.11, 9.4], [2.87, 8.6, 8.35], [0.41, 6.4, 7.5], [0.41, 1.45, 3.24], [8.6, 8.82, 3.18], [0.84, 0.09, 7.99], [3.22, 3.6, 1.46], [3.54, 5.87, 2.58], [6.49, 5.11, 8.06], [5.61, 6.58, 3.69], [7.43, 6.97, 2.2], [6.14, 7.49, 8.55], [8.54, 8.43, 7.32], [1.69, 4.65, 9.25], [8.05, 4.83, 1.25], [6.07, 8.92, 3.12], [9.54, 9.44, 5.33], [5.09, 3.65, 9.39], [2.46, 0.28, 2.49], [3.93, 9.73, 0.67], [3.75, 1.9, 6.14], [2.19, 2.9, 7.65], [6.08, 2.25, 7.48], [0.32, 9.51, 1.25], [8.38, 5.57, 5.86], [4.47, 0.26, 4.61], [2.86, 6.82, 6.24], [7.7, 3.44, 6.35], [0.99, 7.65, 9.47]], "Ga": [[5.42, 4.29, 6.06], [6.57, 0.09, 8.36], [7.12, 4.88, 3.85], [8.34, 1.78, 4.62], [8.65, 1.38, 7.11], [8.11, 1.09, 1.88], [1.87, 7.64, 2.09]]}}, "density": {"method": "The volume that VASP's r²SCAN gave after the learned potential's quench.", "known_error": "Against 31 measured amorphous metals it was 3% high on average, and its root-mean-square error in a change was 9%.", "g_per_cm3": 7.88}}